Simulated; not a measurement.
{"formula": "Pd2ZrAl", "space_group": "Fm-3m", "property": "relaxed structure and ground state", "method": {"name": "LDA", "program": "dft", "in_general": "The crystal is relaxed with density functional theory in a plane-wave PAW code, using LDA, the local density approximation, with spin. DFT starts from a learned potential's guess (PET-MAD or PET-OMat) where that lies near the starting structure, and from the starting structure too where the guess goes far. A few collinear magnetic orders are tried wherever a moment survives, and the relaxation keeps the starting symmetry unless such an order lowers it. All this is at 0 K, for perfectly ordered crystals, without zero-point energy, spin–orbit coupling, a Hubbard U or long-range dispersion forces.", "caveats": ["Its PAW files were made for PBE, and in tests two programs' LDA formation energies typically differed by 0.01 eV per atom, and by 0.02 in oxides."]}, "structure": {"cell": {"a": 6.332}, "sites": [["Pd", "8c", 0.25, 0.25, 0.25], ["Zr", "4a", 0, 0, 0], ["Al", "4b", 0.5, 0.5, 0.5]], "relaxed_in": "LDA", "starting_structure": "a calculated one from the Materials Project", "before_relaxation": {"space_group": "Fm-3m", "cell": {"a": 6.425}, "sites": [["Pd", "8c", 0.25, 0.25, 0.25], ["Zr", "4a", 0, 0, 0], ["Al", "4b", 0.5, 0.5, 0.5]]}}, "values": {"volume_Å3_per_atom": 15.87, "density_g_per_cm3": 8.66, "formation_energy_eV_per_atom": -0.835, "band_gap_eV": 0.0, "magnetic_order": "none"}, "notes_on_the_results": {"notes": ["Relaxed Pd₂ZrAl: space group Fm-3m, 4 atoms in the primitive cell, 15.87 Å³ per atom, 8.66 g/cm³", "Neighbours: Pd has 4 Zr at 2.74 Å, 4 Al at 2.74 Å and 6 Pd at 3.17 Å. Zr has 8 Pd at 2.74 Å and 6 Al at 3.17 Å. Al has 8 Pd at 2.74 Å and 6 Zr at 3.17 Å.", "Formation energy: −0.835 eV per atom, from fcc Pd (space group Fm-3m), ω-Zr (space group P6/mmm; LDA puts this form 15 meV per atom lower than hcp Zr) and fcc Al (space group Fm-3m).", "Magnetism: no moments. No lower state came from starting with parallel or opposed spins.", "Band gap (LDA): none, so it is a metal. The density of states at the Fermi level, averaged over about 0.1 eV, is 0.67 per eV per atom."]}, "run_times": {"this_calculation": ["LDA single point, 12 runs: from 2 s (4 atoms, 8×8×8 k-mesh, light settings) to 20 s (8 atoms, 256 k-points, spin-polarised, light settings) on 4 vCPUs, summing to 86 s.", "LDA relaxation, 2 runs (4 atoms): 5 s (15×15×15 k-mesh, 2 steps) and 10 s (9×9×9 k-mesh, 4 steps) on 4 vCPUs.", "LDA single point with band energies (4 atoms, 9×9×9 k-mesh, bands at 132 k-points): 4 s on 4 vCPUs (AMD EPYC).", "Together these used 7.0 vCPU-minutes."]}}